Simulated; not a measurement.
{"material": "W(110) on LiGaO₂(010) (β-NaFeO₂ structure)", "family": "metal films on oxides and halides", "design": {"metal": "W(110)", "substrate": "LiGaO2(010)"}, "interface": "W(110) on LiGaO₂(010) (β-NaFeO₂ structure)", "metal_structure": "bcc", "model": "A clean film on a clean face, at 0 K. It is strained to a common cell with at least six of its atoms to a layer, and never to a smaller one or a multiple of that, even where the two lattices match, so it usually meets the face at many different sites. The work of adhesion is the work to part them, or twice the metal's surface energy if that is less. The contact angle follows from it by the Young–Dupré equation.", "method": "r²SCAN+rVV10 with PAW at 450 eV, in the DFT code. The learned potential PET-MAD searched for the face's reconstruction and the film's placing, and DFT relaxed the lowest that it found, with the ceramic's lower half held and the film's outer layers rigid. There is no dipole correction. Each material's crystal and surface energy, and an insulator's band edges, were calculated once beforehand, and aren't among this design's timed runs.", "check_against_measurements": {"summary": "The work of adhesion was compared with published wetting, mostly read at second hand (Harding 1970, Ogino 1973, Li 1992, Gladkikh 2015, and others). Nearly all is of liquid drops, whose works were divided by 0.78, the median ratio of the liquids' measured tensions to the calculated surface energies. On 46 pairs, changes were 0.73 J/m² off, against 0.84 for predicting none, but changes of substrate alone were no better than predicting none, and Fe, Co and Ni on silica came out about 1 J/m² too low. So the least change is supported only for a change of metal. A single contact angle, fitted to all pairs, does better, at 0.60. Pairs that reacted in the laboratory were left out, though some are allowed here, such as Ti on MgO. The angle was not scored, and the height and the barrier are unchecked. Three pairs that were found later, on Y₂O₃ and BaTiO₃, were missed by 0.4 to 0.6 J/m², and leave those figures nearly as they are. Only 16 of the listed crystals were compared, so the rest are unchecked, as are films of Sb, Bi and compounds.", "properties": {"work of adhesion": {"bar": "missed, with an error in a change of 0.73 J/m² where at most 0.45 was allowed, and 73% of signs right where 80% were needed", "least_change_taken_as_resolved": "0.8 J/m²"}}, "failed": {"a work of adhesion's change between two substrates": "an error in a change of 0.68 J/m², against a bar of 0.45 and 0.60 for predicting no change"}}, "caution": "Some of these results are doubtful; see the notes after them.", "work_of_adhesion_J_per_m2": 2.19, "work_to_part_J_per_m2": 2.19, "work_to_part_before_sides_relax_J_per_m2": 4.26, "work_to_part_by_PET_MAD_J_per_m2": 1.73, "given_back_as_sides_relax_J_per_m2": {"film": 0.27, "ceramic": 1.81}, "contact_angle_degrees": 116, "metal_surface_energy_J_per_m2": 3.91, "ceramic_surface_energy_mean_of_both_faces_J_per_m2": 1.57, "first_layer_above_highest_ceramic_atom_angstrom": 1.2, "first_layer_to_nearest_ceramic_atom": {"W–O": {"least_angstrom": 1.97, "mean_angstrom": 2.56, "film_atoms": 11, "film_atoms_near_the_least": 5, "near_means_within_angstrom": 0.35}, "W–Ga": {"least_angstrom": 2.57, "mean_angstrom": 2.93, "film_atoms": 11, "film_atoms_near_the_least": 7, "near_means_within_angstrom": 0.35}, "W–Li": {"least_angstrom": 2.66, "mean_angstrom": 3.24, "film_atoms": 11, "film_atoms_near_the_least": 4, "near_means_within_angstrom": 0.35}}, "in_the_top_angstrom_of_a_cell_of_the_bare_face": "2 O, 1 Li and 1 Ga", "area_angstrom2": 80.4, "film_principal_strains": [0.0249, 0.0089], "angle_as_laid_between_film_shortest_in_plane_bond_and_face_shortest_repeat_degrees": 10.2, "k_mesh": [5, 2, 1], "electron_barrier_with_HSE06_edges_eV": 1.11, "ceramic_HSE06_gap_on_its_mesh_eV": 5.12, "barrier_range_over_the_middle_atoms_eV": 0.48, "barrier_definition": "The bulk's HSE06 conduction edge, lined up on the electrostatic potential at the slab's middle atoms, less the slab's r²SCAN+rVV10 Fermi level. The range is the span of those atoms' line-ups. That span is between single sites of a thin, relaxed slab, and isn't the mean's error. In 173 test designs the innermost atoms alone moved the mean by at most about 0.25 eV.", "bulk_HSE06_and_r2SCAN_edges_seconds_on_16_CPUs": 58, "crystals": ["LiGaO₂ is indexed in Pna21, with a = 5.373 Å, b = 6.331 Å, c = 4.986 Å, as DFT relaxed it. It started from the Crystallography Open Database's entry 1526802, which PET-MAD relaxed first."], "structure_relaxed_by_PET_MAD": {"cell_angstrom": [[0.0, 5.373, 0.0], [-14.959, 0.0, 0.0], [0.0, 0.0, 31.102]], "elements": ["O", "O", "O", "Ga", "Ga", "Ga", "Li", "Li", "Li", "O", "O", "O", "O", "O", "O", "Li", "Li", "Li", "Ga", "Ga", "Ga", "O", "O", "O", "O", "O", "O", "Ga", "Ga", "Ga", "Li", "Li", "Li", "O", "O", "O", "O", "O", "O", "Li", "Li", "Li", "Ga", "Ga", "Ga", "O", "O", "O", "O", "O", "O", "Ga", "Ga", "Ga", "Li", "Li", "Li", "O", "O", "O", "O", "O", "O", "Li", "Li", "Li", "Ga", "Ga", "Ga", "O", "O", "O", "O", "O", "O", "Ga", "Ga", "Ga", "Li", "Li", "Li", "O", "O", "O", "O", "O", "O", "Li", "Li", "Li", "Ga", "Ga", "Ga", "O", "O", "O", "W", "W", "W", "W", "W", "W", "W", "W", "W", "W", "W", "W", "W", "W", "W", "W", "W", "W", "W", "W", "W", "W", "W", "W", "W", "W", "W", "W", "W", "W", "W", "W", "W", "W", "W", "W", "W", "W", "W", "W", "W", "W", "W", "W"], "positions_angstrom": [[-9.324, 4.988, 5.5], [-4.338, 4.988, 5.5], [-14.31, 4.988, 5.5], [-10.028, 3.453, 5.855], [-5.042, 3.453, 5.855], [-0.056, 3.453, 5.855], [-7.501, 4.929, 5.558], [-2.515, 4.929, 5.558], [-12.487, 4.929, 5.558], [-6.789, 3.11, 5.654], [-1.803, 3.11, 5.654], [-11.775, 3.11, 5.654], [-9.296, 2.325, 7.083], [-4.309, 2.325, 7.083], [-14.282, 2.325, 7.083], [-9.912, 0.525, 7.061], [-4.926, 0.525, 7.061], [-14.899, 0.525, 7.061], [-7.447, 2.236, 7.132], [-2.461, 2.236, 7.132], [-12.434, 2.236, 7.132], [-6.891, 0.49, 7.204], [-1.905, 0.49, 7.204], [-11.877, 0.49, 7.204], [-6.894, 3.174, 8.642], [-1.908, 3.174, 8.642], [-11.88, 3.174, 8.642], [-7.452, 4.931, 8.702], [-2.466, 4.931, 8.702], [-12.438, 4.931, 8.702], [-9.921, 3.132, 8.771], [-4.935, 3.132, 8.771], [-14.908, 3.132, 8.771], [-9.304, 5.002, 8.779], [-4.318, 5.002, 8.779], [-14.29, 5.002, 8.779], [-6.808, 0.38, 10.229], [-1.822, 0.38, 10.229], [-11.794, 0.38, 10.229], [-7.429, 2.248, 10.294], [-2.443, 2.248, 10.294], [-12.416, 2.248, 10.294], [-9.943, 0.447, 10.305], [-4.957, 0.447, 10.305], [-14.93, 0.447, 10.305], [-9.393, 2.203, 10.372], [-4.407, 2.203, 10.372], [-14.379, 2.203, 10.372], [-9.392, 4.899, 11.838], [-4.451, 4.898, 11.845], [-14.38, 4.91, 11.827], [-9.927, 3.137, 11.861], [-4.957, 3.125, 11.876], [-14.936, 3.155, 11.857], [-7.42, 4.934, 11.923], [-2.47, 4.946, 11.883], [-12.415, 4.94, 11.852], [-6.809, 3.041, 12.002], [-1.827, 3.085, 11.961], [-11.781, 3.085, 11.947], [-9.295, 2.286, 13.394], [-4.321, 2.289, 13.409], [-14.298, 2.364, 13.413], [-9.92, 0.424, 13.509], [-4.954, 0.418, 13.539], [-14.945, 0.505, 13.428], [-7.445, 2.244, 13.53], [-2.469, 2.253, 13.467], [-12.458, 2.254, 13.431], [-6.962, 0.477, 13.766], [-1.924, 0.495, 13.562], [-11.887, 0.506, 13.534], [-6.902, 3.194, 15.036], [-1.931, 3.162, 15.006], [-11.876, 3.208, 14.937], [-7.536, 4.918, 15.265], [-2.362, 4.95, 15.103], [-12.521, 4.941, 14.98], [-9.978, 3.117, 14.88], [-4.911, 3.126, 15.014], [-14.945, 3.234, 15.069], [-9.394, 4.886, 15.293], [-4.237, 4.934, 15.17], [-14.345, 5.126, 15.098], [-6.743, 0.21, 16.844], [-1.702, 0.488, 16.6], [-11.955, 0.373, 16.571], [-6.614, 2.236, 16.587], [-2.702, 2.193, 16.459], [-12.302, 2.259, 16.53], [-10.288, -0.468, 16.953], [-4.787, 0.087, 16.832], [0.21, 0.594, 16.699], [-8.716, 2.14, 17.772], [-4.636, 2.04, 16.766], [-14.263, 2.51, 16.722], [-16.913, 7.85, 19.144], [-15.581, 5.31, 19.033], [-14.221, 8.242, 18.63], [-19.566, 7.398, 18.787], [-18.27, 4.883, 19.029], [-22.29, 6.73, 19.023], [-20.991, 4.42, 18.988], [-25.052, 6.509, 19.022], [-23.789, 9.231, 18.948], [-27.796, 5.809, 18.886], [-26.514, 8.842, 19.07], [-16.194, 9.251, 21.175], [-14.844, 6.814, 21.132], [-13.51, 4.414, 21.147], [-18.956, 8.803, 21.165], [-17.605, 6.358, 21.172], [-21.64, 8.285, 21.114], [-20.291, 5.846, 21.156], [-24.368, 7.833, 21.169], [-23.028, 5.378, 21.164], [-27.153, 7.333, 21.117], [-25.747, 4.906, 21.164], [-16.903, 7.813, 23.366], [-15.543, 5.37, 23.366], [-14.183, 8.301, 23.366], [-19.623, 7.324, 23.366], [-18.263, 4.882, 23.366], [-22.343, 6.836, 23.366], [-20.983, 4.394, 23.366], [-25.063, 6.347, 23.366], [-23.703, 9.278, 23.366], [-27.782, 5.859, 23.366], [-26.422, 8.79, 23.366], [-16.223, 9.278, 25.602], [-14.863, 6.836, 25.602], [-13.503, 4.394, 25.602], [-18.943, 8.79, 25.602], [-17.583, 6.348, 25.602], [-21.663, 8.301, 25.602], [-20.303, 5.859, 25.602], [-24.383, 7.813, 25.602], [-23.023, 5.371, 25.602], [-27.102, 7.324, 25.602], [-25.742, 4.882, 25.602]]}, "structure_relaxed_by_DFT": {"cell_angstrom": [[0.0, 5.373, 0.0], [-14.959, 0.0, 0.0], [0.0, 0.0, 31.102]], "elements": ["O", "O", "O", "Ga", "Ga", "Ga", "Li", "Li", "Li", "O", "O", "O", "O", "O", "O", "Li", "Li", "Li", "Ga", "Ga", "Ga", "O", "O", "O", "O", "O", "O", "Ga", "Ga", "Ga", "Li", "Li", "Li", "O", "O", "O", "O", "O", "O", "Li", "Li", "Li", "Ga", "Ga", "Ga", "O", "O", "O", "O", "O", "O", "Ga", "Ga", "Ga", "Li", "Li", "Li", "O", "O", "O", "O", "O", "O", "Li", "Li", "Li", "Ga", "Ga", "Ga", "O", "O", "O", "O", "O", "O", "Ga", "Ga", "Ga", "Li", "Li", "Li", "O", "O", "O", "O", "O", "O", "Li", "Li", "Li", "Ga", "Ga", "Ga", "O", "O", "O", "W", "W", "W", "W", "W", "W", "W", "W", "W", "W", "W", "W", "W", "W", "W", "W", "W", "W", "W", "W", "W", "W", "W", "W", "W", "W", "W", "W", "W", "W", "W", "W", "W", "W", "W", "W", "W", "W", "W", "W", "W", "W", "W", "W"], "positions_angstrom": [[-9.324, 4.988, 5.5], [-4.338, 4.988, 5.5], [-14.31, 4.988, 5.5], [-10.028, 3.453, 5.855], [-5.042, 3.453, 5.855], [-0.056, 3.453, 5.855], [-7.501, 4.929, 5.558], [-2.515, 4.929, 5.558], [-12.487, 4.929, 5.558], [-6.789, 3.11, 5.654], [-1.803, 3.11, 5.654], [-11.775, 3.11, 5.654], [-9.296, 2.325, 7.083], [-4.309, 2.325, 7.083], [-14.282, 2.325, 7.083], [-9.912, 0.525, 7.061], [-4.926, 0.525, 7.061], [-14.899, 0.525, 7.061], [-7.447, 2.236, 7.132], [-2.461, 2.236, 7.132], [-12.434, 2.236, 7.132], [-6.891, 0.49, 7.204], [-1.905, 0.49, 7.204], [-11.877, 0.49, 7.204], [-6.894, 3.174, 8.642], [-1.908, 3.174, 8.642], [-11.88, 3.174, 8.642], [-7.452, 4.931, 8.702], [-2.466, 4.931, 8.702], [-12.438, 4.931, 8.702], [-9.921, 3.132, 8.771], [-4.935, 3.132, 8.771], [-14.908, 3.132, 8.771], [-9.304, 5.002, 8.779], [-4.318, 5.002, 8.779], [-14.29, 5.002, 8.779], [-6.808, 0.38, 10.229], [-1.822, 0.38, 10.229], [-11.794, 0.38, 10.229], [-7.429, 2.248, 10.294], [-2.443, 2.248, 10.294], [-12.416, 2.248, 10.294], [-9.943, 0.447, 10.305], [-4.957, 0.447, 10.305], [-14.93, 0.447, 10.305], [-9.393, 2.203, 10.372], [-4.407, 2.203, 10.372], [-14.379, 2.203, 10.372], [-9.386, 4.892, 11.823], [-4.459, 4.889, 11.828], [-14.365, 4.905, 11.806], [-9.932, 3.133, 11.871], [-4.971, 3.121, 11.882], [-14.943, 3.16, 11.859], [-7.422, 4.935, 11.955], [-2.48, 4.941, 11.86], [-12.407, 4.94, 11.862], [-6.82, 3.025, 11.998], [-1.834, 3.093, 11.917], [-11.784, 3.082, 11.918], [-9.301, 2.283, 13.394], [-4.321, 2.283, 13.391], [-14.303, 2.363, 13.396], [-9.918, 0.405, 13.538], [-4.97, 0.414, 13.538], [-14.937, 0.503, 13.421], [-7.453, 2.231, 13.539], [-2.463, 2.247, 13.426], [-12.46, 2.254, 13.415], [-6.97, 0.466, 13.767], [-1.919, 0.494, 13.444], [-11.882, 0.513, 13.496], [-6.89, 3.182, 15.026], [-1.916, 3.181, 14.928], [-11.879, 3.23, 14.885], [-7.535, 4.901, 15.29], [-2.374, 4.963, 14.996], [-12.513, 4.967, 14.969], [-9.983, 3.084, 14.917], [-4.898, 3.116, 15.026], [-14.93, 3.242, 15.093], [-9.385, 4.868, 15.29], [-4.242, 4.933, 15.106], [-14.331, 5.13, 15.073], [-6.694, 0.189, 16.845], [-1.727, 0.576, 16.396], [-11.907, 0.44, 16.504], [-6.606, 2.204, 16.562], [-2.677, 2.244, 16.408], [-12.287, 2.304, 16.494], [-10.341, -0.568, 16.948], [-4.714, 0.103, 16.803], [0.155, 0.613, 16.675], [-8.706, 2.12, 17.744], [-4.614, 2.034, 16.734], [-14.233, 2.491, 16.731], [-16.886, 7.81, 19.109], [-15.566, 5.294, 19.034], [-14.184, 8.261, 18.657], [-19.537, 7.403, 18.786], [-18.24, 4.893, 18.998], [-22.281, 6.725, 18.977], [-20.981, 4.42, 18.958], [-25.044, 6.448, 18.986], [-23.767, 9.22, 18.925], [-27.745, 5.816, 18.868], [-26.5, 8.843, 19.039], [-16.191, 9.245, 21.143], [-14.824, 6.813, 21.109], [-13.501, 4.395, 21.12], [-18.942, 8.79, 21.129], [-17.586, 6.343, 21.138], [-21.633, 8.276, 21.076], [-20.28, 5.844, 21.114], [-24.355, 7.814, 21.122], [-23.016, 5.352, 21.108], [-27.134, 7.321, 21.093], [-25.74, 4.903, 21.129], [-16.89, 7.802, 23.328], [-15.53, 5.36, 23.328], [-14.17, 8.29, 23.328], [-19.609, 7.314, 23.328], [-18.249, 4.871, 23.328], [-22.329, 6.825, 23.328], [-20.969, 4.383, 23.328], [-25.049, 6.337, 23.328], [-23.689, 9.267, 23.328], [-27.769, 5.848, 23.328], [-26.409, 8.779, 23.328], [-16.209, 9.267, 25.563], [-14.85, 6.825, 25.563], [-13.49, 4.383, 25.563], [-18.929, 8.779, 25.563], [-17.569, 6.337, 25.563], [-21.649, 8.29, 25.563], [-20.289, 5.848, 25.563], [-24.369, 7.802, 25.563], [-23.009, 5.36, 25.563], [-27.089, 7.314, 25.563], [-25.729, 4.871, 25.563]]}, "notes_on_the_results": {"warnings": ["This interface has reacted: the film has pulled 1 O out of place, breaking each one's shortest bond to the ceramic. So these works are not those of an intact interface.", "The ceramic's top, from which the height is taken, is at its highest O, and 1.06 Å above the bare face's. Of the atoms in its outer 1 Å, 2 of 6 O have risen by 0.32 to 1.06 Å, 3 of 3 Ga have risen by 0.35 to 0.62 Å, 1 of 6 O has sunk by 0.13 Å and 2 of 3 Li have sunk by 0.13 to 0.22 Å. The rest have kept their heights within 0.1 Å."]}, "run_times": ["search of a film's placings with PET-MAD (140 atoms): 276 s on 16 vCPUs (AMD EPYC).", "r²SCAN+rVV10 relaxation of a slab, 6 runs (44 to 140 atoms): 20 to 1,207 s each on 16 vCPUs (AMD EPYC, Intel Xeon).", "r²SCAN+rVV10 levels of a slab (140 atoms): 203 s on 16 vCPUs (Intel Xeon)."]}